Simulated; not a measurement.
{"property": "core-level binding energies and their shifts (XPS)", "surface": "hydroxylated α-Al₂O₃(1-102), with 4.1 terminal OH and 4.1 bridging OH per nm²", "species": "SiCl4 (silicon tetrachloride), after a reaction on the surface. It is split into Cl3Si (bonded to the surface's O) and Cl (bonded to the surface's Al). Within the adsorbate 1 Si–Cl bond opened.", "structure_from": "r²SCAN+rVV10 in our DFT code relaxed it, after a search with a learned potential. That search was for the whole adsorbate and met this product on the way, so other products may lie lower, and the barrier to it wasn't calculated. In that functional it lies at -1.88 eV from the clean slab and the free adsorbate.", "series": ["Core levels of the products of the adsorption of the chlorosilanes on hydroxylated α-Al₂O₃(1-102), with 4.1 terminal OH and 4.1 bridging OH per nm², changing the number of Cl", "Core levels of the products of the adsorption of the compounds MCl4 on hydroxylated α-Al₂O₃(1-102), with 4.1 terminal OH and 4.1 bridging OH per nm², changing the central atom M", "Core levels of the products of the adsorption of SiCl4 on hydroxylated Al₂O₃, changing its form and face", "Core levels of the products of the adsorption of SiCl4 on α-Al₂O₃(1-102), changing how the surface is ended"], "slab": "The slab was cut from the bulk crystal, with 3 layers of five planes, of which the lowest is held. Water was split on it, at places that were sought with the learned potential PET-MAD and ranked in r²SCAN+rVV10. Its back has the same ending, which is held too. Here its cell has 20 H, 100 O, 60 Al, Si and 4 Cl in all, on 1.22 nm², which makes 0.82 of the added species per nm². The clean face is metastable, as a rearranged form of a slab of 180 atoms lies about 0.3 eV lower in r²SCAN+rVV10.", "definition": "A binding energy is the energy that takes one electron out of that atom's core shell, with the other electrons relaxed and the nuclei held, as in the main line of an X-ray photoelectron spectrum (XPS). It counts from the clean face's vacuum level, with the substrate's own lines held where they are on the clean face, as spectra are aligned in practice. A measured spectrum counts from the sample's Fermi level, and so lies several eV lower, so it's the distances between the lines here, the substrate's included, that compare with one. A shift is this line less the other, so that a positive one is a higher binding energy. Its initial-state part is the change in the depth of the shell's Kohn–Sham level without a hole, and its final-state part is the rest, which is negative where the hole is better screened. Satellites, multiplets and vibrations are left out.", "method": "Plane-wave PAW DFT in VASP 6.6.1, in r²SCAN, HSE06 and PBEsol, all on that one structure, with a cutoff of 450 eV, real-space projectors, Gaussian smearing of 0.05 eV, the Γ point, and the Coulomb kernel cut off across the vacuum. The PAW files are H, O, Al_GW, Si_GW and Cl_GW. Each energy is the difference of two self-consistent total energies, with and without the hole (ΔSCF). The hole is spherical and has no spin, and the rest of the core is frozen. The runs have no spin. The electron leaves the slab. Our own classical correction turns the thin slab, with a hole in every cell, into a thick solid with one hole. It treats the hole as a charge in a layered dielectric (after Komsa and Pasquarello, Phys. Rev. Lett. 110, 095505, 2013), whose permittivity is the slab's own answer to a field in r²SCAN. With a hole the bands' fillings are held, with few or no empty bands, so VASP's warnings of too few bands and of their order are expected. The energy is minimised until a step gains under 3 meV, or for at most 16 steps (twice, if those still gain over 30), in PBEsol from the ground state's orbitals, and then in each other functional from the last one's. That aims at the state which grows out of the ground state, though where the hole pulls an empty level down, electrons can drift into it. Charges are Bader's, from critic2, and count the hole's own. They're only a rough guide to a shift, since a hole makes its atom's basin swell, and the border between two atoms of one element moves easily. So a species' gain of Bader electrons overstates what the hole draws from the slab, most of all where its atom is bonded to the surface. A bond here is a distance within about 0.4 Å of the sum of two covalent radii.", "scale": "The calculation gives only differences, so each functional is made to match one measured line of each element, which no shift depends on: Si 2p3/2 at 107.1 eV in SiH4 gas (our estimate from the 107.3 eV that Ozaki et al., 2016 give for Si 2p, which we take for the doublet's centre); Cl 2p3/2 at 207.39 eV in HCl gas (as given by Beach, 1985); Al 2p3/2 at 72.7 eV from the Fermi level in aluminium (as given by Preobrajenski et al., 2021), with HSE06 made to match r²SCAN on AlCl3 gas instead; O 1s at 539.9 eV in H2O gas (as given by Ozaki et al., 2016). ", "known_errors": "Our lab check was on OH, water and small molecules on oxides, half of them on TiO₂. r²SCAN missed 14 measured shifts between two lines of one element in one sample by 0.30 eV on average, or 11% of their mean size (HSE06 by 0.31 eV and PBEsol by 0.29 eV), and by 1.1 at most, and had the right sign in 14 of the 14 of 0.2 eV or more. It missed 4 distances between lines of unlike elements by 0.34 eV on average, or 0.16% (HSE06 by 0.26 eV and PBEsol by 0.53 eV), and by 0.5 at most. That met our own marks. It had no case like this one, with such a species on this sort of substrate, so these values' errors may be larger. The scale of Al is set in a metallic crystal, and carries over to other materials less well. On such scales r²SCAN's binding energies of gases were off from measurements by -0.1 to +0.1 eV for Sn, -1.2 to -0.3 eV for Ti, -1.1 to -0.3 eV for Cr, +0.3 to +0.4 eV for Fe and +0.2 to +0.9 eV for Co (at most 0.3%), and no other element was tested. A distance between such a line and another element's has that error too, and shifts between like compounds should be surer. On the molecules by which we chose the PAW files, r²SCAN's shifts differed on average from those of all-electron PySCF, whose whole core relaxes, by 0.18 eV for Si (7%; 6 molecules; 0.11 eV in the final-state part alone), 0.09 eV for Cl (3%; 7 molecules; 0.03 eV in the final-state part alone), 0.15 eV for Al (6%; 6 molecules; 0.09 eV in the final-state part alone) and 0.03 eV for O (2%; 8 molecules; 0.05 eV in the final-state part alone). In tests on a few insulators and semiconductors, a line moved by 0.03 eV on average and 0.16 at most with the holes twice as far apart, at the same coverage (21 holes, in PBEsol); by 0.03 eV on average and 0.10 at most with a thicker slab (9 holes, in PBEsol); by 0.01 eV on average and 0.08 at most with a finer k-mesh (15 holes, in PBEsol); by 0.03 eV on average and 0.13 at most with a cutoff of 600 eV and exact projectors (9 holes, in r²SCAN). Between our thin slabs of one compound, the distance of the substrate's own lines from each other varies by up to about 0.4 eV (0.7 in SrTiO₃). No shift of a surface species from a free molecule was checked against measurements, and such a one also has the error of the face's vacuum level. The lines are for this coverage, and include the field of the species in the other cells. In three PBEsol tests outside metals, a quarter of the coverage moved a line by 0.14 to 0.37 eV, or 14 to 27% of the species' change to the vacuum level. A line also depends on its structure: bonds 0.02 Å shorter moved one molecule's Hf 4f by 0.22 eV.", "substrate": {"about": "Its own lines are of a hole on one atom near the clean slab's middle, which is only 6 Å under its outermost atoms, moved by their initial-state shifts to the mean of that element's atoms there.", "binding_energy_eV": {"Al 2p3/2": {"r²SCAN": 78.97, "HSE06": 78.89, "PBEsol": 78.68}, "O 1s": {"r²SCAN": 535.82, "HSE06": 535.76, "PBEsol": 535.87}}, "electronic_permittivity_in_the_slab's_middle_in_r²SCAN": 3.1, "change_of_the_vacuum_level_from_the_clean_face's_in_r²SCAN_eV": 0.04}, "lines": [{"line": "Si 2p3/2", "atom": "Si1", "which_is": "Si in Cl3Si, bonded to 3 Cl, and to O of the surface", "atoms_like_it_with_itself": 1, "bond_lengths_ang": {"Cl": [2.01, 2.01, 2.05], "surface O": [1.63]}, "height_over_the_clean_face's_outermost_heavy_atom_ang": 1.4, "binding_energy_eV": {"r²SCAN": 109.45, "HSE06": 109.54, "PBEsol": 109.13}, "shifts": [{"from": "free SiCl4's Si bonded to 4 Cl", "eV": {"r²SCAN": -0.75, "HSE06": -0.74, "PBEsol": -0.86}, "initial-state_part_in_r²SCAN_eV": 0.08, "final-state_part_in_r²SCAN_eV": -0.83}], "in_r²SCAN": {"bader_charge_without_and_with_the_hole_e": [2.99, 2.61], "species'_gain_of_bader_electrons_with_the_hole": 0.26, "correction_for_the_hole's_images_already_included_eV": 3.16}}, {"line": "Cl 2p3/2", "atom": "Cl2", "which_is": "Cl, bonded to Al of the surface", "atoms_like_it_with_itself": 1, "bond_lengths_ang": {"surface Al": [2.34]}, "hydrogen_bonds": ["accepted from O, 2.49 Å from the H", "accepted from O, 1.73 Å from the H"], "height_over_the_clean_face's_outermost_heavy_atom_ang": 0.6, "binding_energy_eV": {"r²SCAN": 203.94, "HSE06": 203.9, "PBEsol": 203.94}, "shifts": [{"from": "free SiCl4's Cl bonded to Si", "eV": {"r²SCAN": -2.77, "HSE06": -2.82, "PBEsol": -2.76}, "initial-state_part_in_r²SCAN_eV": -1.65, "final-state_part_in_r²SCAN_eV": -1.12}], "in_r²SCAN": {"bader_charge_without_and_with_the_hole_e": [-0.74, 0.02], "species'_gain_of_bader_electrons_with_the_hole": 0.19, "correction_for_the_hole's_images_already_included_eV": 3.01}}, {"line": "Cl 2p3/2", "atom": "Cl3", "which_is": "Cl in Cl3Si, bonded to Si", "atoms_like_it_with_itself": 3, "bond_lengths_ang": {"Si": [2.01]}, "height_over_the_clean_face's_outermost_heavy_atom_ang": 1.7, "binding_energy_eV": {"r²SCAN": 206.04, "HSE06": 206.05, "PBEsol": 205.93}, "shifts": [{"from": "free SiCl4's Cl bonded to Si", "eV": {"r²SCAN": -0.68, "HSE06": -0.67, "PBEsol": -0.76}, "initial-state_part_in_r²SCAN_eV": 0.2, "final-state_part_in_r²SCAN_eV": -0.88}], "in_r²SCAN": {"bader_charge_without_and_with_the_hole_e": [-0.72, 0.04], "species'_gain_of_bader_electrons_with_the_hole": 0.11, "range_of_the_like_atoms'_initial-state_shifts_from_this_one_eV": [-0.07, 0.29], "correction_for_the_hole's_images_already_included_eV": 3.19}}, {"line": "Al 2p3/2", "atom": "Al4", "which_is": "surface Al bonded to 5 O, and to Cl of the species", "atoms_like_it_with_itself": 1, "bond_lengths_ang": {"O": [1.79, 1.9, 1.94, 2.01, 2.01], "species Cl": [2.34]}, "height_over_the_clean_face's_outermost_heavy_atom_ang": -1.6, "binding_energy_eV": {"r²SCAN": 79.27, "HSE06": 79.21, "PBEsol": 78.96}, "shifts": [{"from": "the substrate's own line", "eV": {"r²SCAN": 0.3, "HSE06": 0.32, "PBEsol": 0.28}, "initial-state_part_in_r²SCAN_eV": 0.24, "final-state_part_in_r²SCAN_eV": 0.06}], "in_r²SCAN": {"bader_charge_without_and_with_the_hole_e": [2.5, 2.87], "correction_for_the_hole's_images_already_included_eV": 2.81}}, {"line": "O 1s", "atom": "O5", "which_is": "surface O bonded to H and Al, and to Si of the species", "atoms_like_it_with_itself": 1, "bond_lengths_ang": {"H": [1.07], "Al": [1.96], "species Si": [1.63]}, "hydrogen_bonds": ["donated to Cl, 1.73 Å from the H"], "height_over_the_clean_face's_outermost_heavy_atom_ang": 0.2, "binding_energy_eV": {"r²SCAN": 538.6, "HSE06": 538.56, "PBEsol": 538.5}, "shifts": [{"from": "the substrate's own line", "eV": {"r²SCAN": 2.78, "HSE06": 2.8, "PBEsol": 2.63}, "initial-state_part_in_r²SCAN_eV": 2.51, "final-state_part_in_r²SCAN_eV": 0.27}], "in_r²SCAN": {"bader_charge_without_and_with_the_hole_e": [-1.53, -0.9], "correction_for_the_hole's_images_already_included_eV": 3.04}}], "agreement_of_the_functionals": {"shifts_whose_sign_they_agree_on": 5, "shifts_whose_sign_they_disagree_on": 0, "their_mean_span": "0.10 eV, or 7% of the shifts' mean size"}, "clean_face's_top_atoms'_binding_energies_in_r²SCAN_eV": ["O bonded to H and Al, 0.0 Å deep: 536.35", "Al bonded to 6 O, 1.5 Å deep: 79.19", "O bonded to H and 3 Al, 1.3 Å deep: 537.24", "Al bonded to 5 O, 1.8 Å deep: 79.44", "O bonded to 3 Al, 1.4 Å deep: 534.99", "O bonded to 4 Al, 2.3 Å deep: 535.87", "Al bonded to 6 O, 3.1 Å deep: 79.00", "O bonded to 4 Al, 3.5 Å deep: 535.55", "O bonded to 4 Al, 3.5 Å deep: 536.12"], "structure": {"about": "In Å, with z along the outward normal. The atoms with lines are numbered, and the rest of the species and the slab's nearest atoms follow.", "cell_ang": [[10.798, 0.0, 0.0], [0.674, 11.272, 0.0], [0.0, 0.0, 26.0]], "atoms": ["Si1 0.00 0.00 0.00", "Cl2 -2.85 -2.43 -0.75", "Cl3 1.99 -0.08 0.28", "Al4 -3.50 -2.38 -3.00", "O5 -0.53 -0.96 -1.21", "Cl -0.58 1.91 -0.46", "Cl -0.93 -0.54 1.70", "H -1.34 -1.60 -0.96", "O -4.49 -0.92 -2.81", "O -1.93 -1.57 -3.69", "O -4.94 -3.64 -2.68", "Al -0.10 -1.39 -3.08", "O -4.27 -2.49 -4.85", "O -2.70 -4.09 -3.69", "H -2.37 0.27 -2.01", "H -4.56 -4.32 -2.03", "H -3.04 -4.92 -0.70", "H 1.63 3.39 -0.60", "Al -4.49 -4.38 -4.51", "Al -5.33 -1.02 -4.47", "O 1.74 -1.35 -2.71", "O -0.24 -3.21 -2.80", "Al -1.07 2.12 -3.19", "Al -1.23 -3.28 -4.45", "O -0.26 0.43 -3.66", "H 2.13 -2.02 -2.05", "O -3.50 -5.41 -1.39", "O 1.63 3.89 -1.41", "O -2.54 0.91 -2.71", "O -2.02 3.54 -2.79", "Al -2.11 0.08 -4.53"]}, "run_times": ["the ground state of a slab in VASP, in PBEsol and then r²SCAN and then HSE06, with its answer to a field (185 atoms): 1,468 s on 16 vCPUs (AMD EPYC).", "a core hole of a slab in VASP, in PBEsol and then r²SCAN and then HSE06, 5 runs (185 atoms): 740 to 1,542 s each on 16 vCPUs (AMD EPYC, Intel Xeon)."]}